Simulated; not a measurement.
{"material": "Ga on ZnTe(001)", "family": "semiconductors under one contact", "design": {"semiconductor": "ZnTe", "face": "(001)", "contact": "Ga"}, "name": "Ga on ZnTe(001)", "semiconductor": "ZnTe", "semiconductor_face": "(001)", "contact": "Ga", "contact_structure": "α-gallium", "contact_space_group": "Cmce", "spin": "none, so any magnetic order is left out", "terminating_element": null, "segregated_element": null, "method": "Periodic cells of alternating semiconductor and contact, each with two interfaces and its own orientation of the contact, which takes the strain. The learned potential PET-MAD chose each cell's endings and arrangement. Our DFT code then relaxed all but the semiconductor's middle in r²SCAN (PAW, 480 eV). A barrier joins r²SCAN's Fermi level to the bulk's HSE06 band edges through the electrostatic potential in that middle, with spin–orbit coupling in the valence edge. It and the interface energy are means of the cell's two interfaces. The interface energy is against the bulk semiconductor and the strained contact, whose strain energy is the learned potential's, at the chemical potentials given, which are in the middle of any range that is left free, and against the pure element for any added atoms. That with no reservoir has each cell at the potentials that favour it least, of those that the two crystals allow. A relaxation has settled once its forces are under 0.12 eV/Å and the next step promises under 0.03 eV, or once they are under 0.35 eV/Å and two steps have gained under 0.03 eV.", "check_against_measurements": {"summary": "The calculated electron barriers were compared with 84 published values, for cleanly laid metals and a few silicides on 16 semiconductors, and their difference between two semiconductors under one contact was 0.42 eV off (root mean square), or 0.38 eV without two partly finished cases. Diamond, SiC, GaN and ZnO were then set aside, as their barriers had been 0.6 to 1.2 eV off in separate checks of changing the contact, and on the other eleven it was 0.30 eV off, against 0.58 eV for predicting none, with barriers that were 0.16 eV too low on average, and nearly 0.4 eV on ZnS, ZnTe and CdTe. The difference between two contacts on one III–V crystal was worse than predicting none, and so was that between two nitrides or other such compounds on Si or Ge. On Ge, counting a later comparison, six of the seven contacts that were calculated under 0.35 eV measure 0.49 to 0.60. The ordered alloys, InAs, GaSb, AlSb, AlP, BP, BAs, BeTe, CdSe, the polar faces of CdS, compound contacts on any of these but Si and Ge, hole barriers, interface energies and the effect of changing the face are unchecked.", "properties": {"electron barrier": {"bar": "missed, with an error in a change of 0.42 eV, against a bar of 0.40 and 1.50 for predicting no change, once two partly finished cases are counted", "least_change_taken_as_resolved": "0.45 eV"}}, "failed": {"a barrier's change between two contacts on one III–V crystal": "an error in a change of 0.22 eV, against a bar of 0.40 and 0.17 for predicting no change", "a barrier's change between two nitrides or other such compounds on Si or Ge": "an error in a change of 0.36 eV, against a bar of 0.40 and 0.26 for predicting no change"}}, "notes": ["every interface is clean and at 0 K; the search lets the outer 3 to 4 Å of each crystal mix, which for a reactive metal can take up most or all of the contact, as that may be only 11 Å thick", "the search is short and can miss the lowest arrangement, and the barriers have no image lowering or band bending", "the k-mesh is shifted to leave out the zone's centre, so states at a band's very edge aren't sampled; a negative barrier means that the Fermi level lies in the band, and its size is rough", "VASP supplied the band edges' small steps from the k-mesh to the true extrema, and the spin–orbit shift"], "caution": "Some of these results are doubtful; see the notes after them.", "electron_barrier_eV": 1.0, "hole_barrier_eV": 0.96, "hse06_band_gap_eV": 1.96, "interface_energy_J_per_m2": 0.45, "interface_energy_with_no_reservoir_J_per_m2": 0.74, "values_are": "means over the cells", "cells_without_a_result": 0, "barrier_standard_error_eV": 0.14, "barrier_standard_error_is": "from these cells' scatter", "chemical_potentials_against_the_elements_eV": {"Zn": -0.57, "Te": -0.57, "Ga": 0.0}, "cells": [{"contact_face": "(110)", "contact_strains_percent": [-1.9, -4.4], "area_angstrom2": 37.4, "formula": "Ga29Te16Zn14", "electron_barrier_eV": 1.09, "hole_barrier_eV": 0.87, "interface_energy_J_per_m2": 0.34, "k_mesh": [4, 4, 1], "largest_force_eV_per_angstrom": 0.096, "relaxation_settled": true, "thickest_mixed_layer_angstrom": 0.0, "contact_atoms": 29, "contact_atoms_over_3.6_angstrom_from_the_semiconductors": 25, "structure_from_the_learned_potential": {"lattice_angstrom": [[4.324, 4.324, 0.0], [-4.324, 4.324, 0.0], [1.187, 0.407, 38.609]], "species": ["Ga", "Ga", "Ga", "Ga", "Ga", "Ga", "Ga", "Ga", "Te", "Te", "Zn", "Zn", "Te", "Te", "Zn", "Zn", "Te", "Te", "Zn", "Zn", "Te", "Te", "Zn", "Zn", "Te", "Te", "Zn", "Zn", "Te", "Te", "Zn", "Zn", "Te", "Te", "Zn", "Zn", "Te", "Te", "Ga", "Ga", "Ga", "Ga", "Ga", "Ga", "Ga", "Ga", "Ga", "Ga", "Ga", "Ga", "Ga", "Ga", "Ga", "Ga", "Ga", "Ga", "Ga", "Ga", "Ga"], "cartesian_positions_angstrom": [[3.094, 4.707, -14.85], [-1.228, 4.706, -14.848], [-3.27, 4.025, -13.657], [1.055, 4.025, -13.655], [0.002, 6.154, -12.856], [-0.0, 1.83, -12.858], [2.227, 2.242, -11.709], [-2.096, 2.241, -11.706], [-2.17, 4.368, -9.942], [2.154, 4.366, -9.941], [4.314, 4.323, -8.404], [-0.01, 4.323, -8.405], [-0.0, 2.163, -6.895], [0.0, 6.486, -6.895], [2.162, 6.486, -5.35], [2.162, 2.162, -5.35], [-2.162, 4.324, -3.822], [2.162, 4.324, -3.822], [4.324, 4.324, -2.293], [0.0, 4.324, -2.293], [0.0, 2.162, -0.764], [0.0, 6.486, -0.764], [2.162, 6.486, 0.764], [2.162, 2.162, 0.764], [-2.162, 4.324, 2.293], [2.162, 4.324, 2.293], [4.324, 4.324, 3.822], [0.0, 4.324, 3.822], [0.0, 2.162, 5.35], [0.0, 6.486, 5.35], [2.16, 6.487, 6.868], [2.164, 2.161, 6.868], [-2.172, 4.325, 8.413], [2.164, 4.322, 8.409], [-0.004, 4.307, 9.91], [-0.008, 0.028, 9.939], [0.042, 6.477, 11.421], [0.022, 2.181, 11.498], [-2.144, 2.157, 13.232], [-2.036, 6.458, 13.193], [2.048, 4.298, 14.329], [-2.35, 4.341, 14.355], [-0.089, 7.054, 15.447], [-0.123, 1.145, 15.605], [-0.087, 3.72, 15.655], [-2.291, 4.328, 16.999], [2.178, 4.357, 17.006], [0.98, 6.444, 17.776], [0.962, 2.212, 17.832], [-0.998, 7.269, 18.998], [-1.045, 2.979, 19.042], [-2.221, 5.14, 19.809], [2.105, 5.117, 19.787], [-4.244, 4.403, 21.001], [0.085, 4.4, 21.012], [-1.085, 6.574, 21.807], [-1.093, 2.243, 21.815], [1.219, 2.952, 23.035], [1.214, 7.277, 23.036]]}, "structure_relaxed_in_r2scan": {"lattice_angstrom": [[4.324, 4.324, 0.0], [-4.324, 4.324, 0.0], [1.399, 0.432, 38.566]], "species": ["Ga", "Ga", "Ga", "Ga", "Ga", "Ga", "Ga", "Ga", "Te", "Te", "Zn", "Zn", "Te", "Te", "Zn", "Zn", "Te", "Te", "Zn", "Zn", "Te", "Te", "Zn", "Zn", "Te", "Te", "Zn", "Zn", "Te", "Te", "Zn", "Zn", "Te", "Te", "Zn", "Zn", "Te", "Te", "Ga", "Ga", "Ga", "Ga", "Ga", "Ga", "Ga", "Ga", "Ga", "Ga", "Ga", "Ga", "Ga", "Ga", "Ga", "Ga", "Ga", "Ga", "Ga", "Ga", "Ga"], "cartesian_positions_angstrom": [[3.037, 4.732, -14.881], [-1.276, 4.739, -14.851], [-3.296, 4.014, -13.654], [1.041, 4.017, -13.636], [-0.024, 6.14, -12.835], [-0.026, 1.822, -12.849], [2.194, 2.176, -11.67], [-2.13, 2.179, -11.675], [-2.161, 4.329, -9.922], [2.164, 4.329, -9.922], [4.323, 4.318, -8.398], [-0.001, 4.319, -8.4], [0.003, 2.158, -6.876], [0.003, 6.482, -6.875], [2.162, 6.486, -5.35], [2.162, 2.162, -5.35], [-2.162, 4.324, -3.822], [2.162, 4.324, -3.822], [4.324, 4.324, -2.293], [0.0, 4.324, -2.293], [0.0, 2.162, -0.764], [0.0, 6.486, -0.764], [2.162, 6.486, 0.764], [2.162, 2.162, 0.764], [-2.162, 4.324, 2.293], [2.162, 4.324, 2.293], [4.324, 4.324, 3.822], [0.0, 4.324, 3.822], [0.0, 2.162, 5.35], [0.0, 6.486, 5.35], [2.156, 6.49, 6.881], [2.158, 2.164, 6.878], [-2.216, 4.329, 8.407], [2.117, 4.325, 8.404], [-0.056, 4.332, 9.925], [-0.061, 0.003, 9.948], [-0.038, 6.48, 11.457], [-0.06, 2.18, 11.471], [-2.19, 2.162, 13.228], [-2.213, 6.474, 13.176], [2.001, 4.309, 14.348], [-2.441, 4.325, 14.357], [-0.075, 6.695, 15.505], [-0.116, 1.038, 15.551], [-0.092, 3.568, 15.611], [-2.16, 4.382, 16.944], [2.27, 4.359, 16.958], [1.143, 6.515, 17.78], [1.075, 2.219, 17.712], [-0.863, 7.32, 19.001], [-0.863, 3.063, 19.021], [-2.145, 5.205, 19.73], [2.208, 5.178, 19.692], [-4.097, 4.355, 20.976], [0.252, 4.382, 20.99], [-0.935, 6.544, 21.788], [-0.937, 2.228, 21.748], [1.417, 2.996, 23.047], [1.427, 7.304, 23.046]]}}, {"contact_face": "(010)", "contact_strains_percent": [-3.2, -4.4], "area_angstrom2": 37.4, "formula": "Ga31Te17Zn14", "electron_barrier_eV": 0.73, "hole_barrier_eV": 1.23, "interface_energy_J_per_m2": 0.4, "rough_electron_barriers_at_the_semiconductors_upper_and_lower_faces_from_the_field_in_its_middle_eV": [0.57, 0.88], "k_mesh": [4, 4, 1], "largest_force_eV_per_angstrom": 0.119, "relaxation_settled": true, "thickest_mixed_layer_angstrom": 1.4, "contact_atoms": 31, "contact_atoms_over_3.6_angstrom_from_the_semiconductors": 24, "structure_from_the_learned_potential": {"lattice_angstrom": [[4.324, 4.324, 0.0], [-4.324, 4.324, 0.0], [2.084, 2.073, 40.706]], "species": ["Ga", "Ga", "Ga", "Ga", "Ga", "Ga", "Ga", "Ga", "Te", "Te", "Zn", "Zn", "Te", "Te", "Zn", "Zn", "Te", "Te", "Zn", "Zn", "Te", "Te", "Zn", "Zn", "Te", "Te", "Zn", "Zn", "Te", "Te", "Zn", "Zn", "Te", "Te", "Zn", "Zn", "Te", "Te", "Ga", "Ga", "Te", "Ga", "Ga", "Ga", "Ga", "Ga", "Ga", "Ga", "Ga", "Ga", "Ga", "Ga", "Ga", "Ga", "Ga", "Ga", "Ga", "Ga", "Ga", "Ga", "Ga", "Ga"], "cartesian_positions_angstrom": [[2.44, 5.651, -14.542], [-1.899, 5.681, -14.535], [-3.986, 4.289, -14.235], [0.322, 4.293, -14.254], [0.005, 2.272, -12.892], [0.002, 6.588, -12.884], [-2.176, 6.472, -11.643], [2.154, 6.468, -11.648], [2.168, 4.328, -9.937], [-2.157, 4.326, -9.939], [0.004, 0.006, -8.402], [0.002, 4.33, -8.404], [-0.0, 2.168, -6.893], [-0.0, 6.491, -6.892], [2.162, 6.486, -5.35], [2.162, 2.162, -5.35], [-2.162, 4.324, -3.822], [2.162, 4.324, -3.822], [4.324, 4.324, -2.293], [0.0, 4.324, -2.293], [0.0, 2.162, -0.764], [0.0, 6.486, -0.764], [2.162, 6.486, 0.764], [2.162, 2.162, 0.764], [-2.162, 4.324, 2.293], [2.162, 4.324, 2.293], [4.324, 4.324, 3.822], [0.0, 4.324, 3.822], [0.0, 2.162, 5.35], [0.0, 6.486, 5.35], [2.162, 6.488, 6.854], [2.162, 2.156, 6.854], [2.155, 4.322, 8.4], [-2.164, 4.321, 8.417], [0.007, 4.314, 9.914], [-0.017, -0.001, 9.908], [-0.002, 6.484, 11.461], [0.005, 2.153, 11.47], [-2.165, 2.331, 13.155], [-2.148, 6.334, 13.174], [2.035, 4.334, 14.539], [-2.298, 4.334, 14.614], [-0.01, 0.693, 16.018], [-0.661, 3.057, 16.221], [0.992, 6.918, 16.326], [-1.067, 5.624, 16.495], [-0.15, 8.408, 18.456], [-0.057, 4.089, 18.52], [-2.243, 2.59, 18.631], [1.998, 2.434, 18.397], [-0.158, 6.274, 20.054], [-0.096, 1.894, 20.07], [2.054, 4.66, 19.997], [-2.276, 4.704, 20.124], [2.093, 4.206, 22.461], [-2.243, 4.219, 22.551], [-0.105, 6.989, 22.45], [-0.118, 2.699, 22.44], [-2.388, 6.409, 23.984], [1.95, 6.353, 23.96], [-0.222, 4.926, 24.208], [-0.198, 0.58, 24.162]]}, "structure_relaxed_in_r2scan": {"lattice_angstrom": [[4.324, 4.324, 0.0], [-4.324, 4.324, 0.0], [1.96, 2.081, 40.777]], "species": ["Ga", "Ga", "Ga", "Ga", "Ga", "Ga", "Ga", "Ga", "Te", "Te", "Zn", "Zn", "Te", "Te", "Zn", "Zn", "Te", "Te", "Zn", "Zn", "Te", "Te", "Zn", "Zn", "Te", "Te", "Zn", "Zn", "Te", "Te", "Zn", "Zn", "Te", "Te", "Zn", "Zn", "Te", "Te", "Ga", "Ga", "Te", "Ga", "Ga", "Ga", "Ga", "Ga", "Ga", "Ga", "Ga", "Ga", "Ga", "Ga", "Ga", "Ga", "Ga", "Ga", "Ga", "Ga", "Ga", "Ga", "Ga", "Ga"], "cartesian_positions_angstrom": [[2.32, 5.723, -14.436], [-2.006, 5.764, -14.444], [-4.133, 4.315, -14.221], [0.165, 4.295, -14.253], [0.03, 2.275, -12.93], [0.023, 6.609, -12.939], [-2.143, 6.452, -11.635], [2.171, 6.456, -11.641], [2.171, 4.303, -9.95], [-2.153, 4.302, -9.948], [0.006, -0.001, -8.412], [0.008, 4.321, -8.413], [0.002, 2.16, -6.876], [0.002, 6.484, -6.877], [2.162, 6.486, -5.35], [2.162, 2.162, -5.35], [-2.162, 4.324, -3.822], [2.162, 4.324, -3.822], [4.324, 4.324, -2.293], [0.0, 4.324, -2.293], [0.0, 2.162, -0.764], [0.0, 6.486, -0.764], [2.162, 6.486, 0.764], [2.162, 2.162, 0.764], [-2.162, 4.324, 2.293], [2.162, 4.324, 2.293], [4.324, 4.324, 3.822], [0.0, 4.324, 3.822], [0.0, 2.162, 5.35], [0.0, 6.486, 5.35], [2.162, 6.5, 6.864], [2.164, 2.168, 6.867], [2.168, 4.338, 8.39], [-2.152, 4.333, 8.397], [0.016, 4.324, 9.914], [0.002, 0.016, 9.906], [0.015, 6.501, 11.426], [0.052, 2.166, 11.446], [-2.137, 2.316, 13.121], [-2.106, 6.351, 13.188], [1.986, 4.346, 14.562], [-2.274, 4.31, 14.6], [0.016, 0.69, 15.971], [-0.615, 3.078, 16.208], [1.063, 6.853, 16.279], [-1.089, 5.665, 16.426], [-0.105, 8.499, 18.451], [-0.07, 4.154, 18.535], [-2.281, 2.55, 18.659], [1.982, 2.364, 18.392], [-0.186, 6.382, 20.098], [-0.101, 1.993, 20.107], [2.082, 4.604, 20.026], [-2.251, 4.669, 20.176], [2.023, 4.231, 22.507], [-2.301, 4.229, 22.602], [-0.125, 6.866, 22.529], [-0.134, 2.555, 22.536], [-2.333, 6.427, 24.067], [1.996, 6.356, 24.048], [-0.18, 4.777, 24.189], [-0.169, 0.439, 24.151]]}}, {"contact_face": "(110)", "contact_strains_percent": [-1.9, -4.4], "area_angstrom2": 93.5, "formula": "Ga77Te40Zn35", "electron_barrier_eV": 1.19, "hole_barrier_eV": 0.77, "interface_energy_J_per_m2": 0.62, "rough_electron_barriers_at_the_semiconductors_upper_and_lower_faces_from_the_field_in_its_middle_eV": [1.32, 1.07], "k_mesh": [4, 4, 1], "largest_force_eV_per_angstrom": 0.069, "relaxation_settled": true, "thickest_mixed_layer_angstrom": 0.0, "contact_atoms": 77, "contact_atoms_over_3.6_angstrom_from_the_semiconductors": 68, "structure_from_the_learned_potential": {"lattice_angstrom": [[4.324, 8.647, 0.0], [-8.647, 4.324, 0.0], [-6.76, -2.085, 40.175]], "species": ["Ga", "Ga", "Ga", "Ga", "Ga", "Ga", "Ga", "Ga", "Ga", "Ga", "Ga", "Ga", "Ga", "Ga", "Ga", "Ga", "Ga", "Ga", "Ga", "Te", "Te", "Te", "Te", "Te", "Zn", "Zn", "Zn", "Zn", "Zn", "Te", "Te", "Te", "Te", "Te", "Zn", "Zn", "Zn", "Zn", "Zn", "Te", "Te", "Te", "Te", "Te", "Zn", "Zn", "Zn", "Zn", "Zn", "Te", "Te", "Te", "Te", "Te", "Zn", "Zn", "Zn", "Zn", "Zn", "Te", "Te", "Te", "Te", "Te", "Zn", "Zn", "Zn", "Zn", "Zn", "Te", "Te", "Te", "Te", "Te", "Zn", "Zn", "Zn", "Zn", "Zn", "Te", "Te", "Te", "Te", "Te", "Zn", "Zn", "Zn", "Zn", "Zn", "Te", "Te", "Te", "Te", "Te", "Ga", "Ga", "Ga", "Ga", "Ga", "Ga", "Ga", "Ga", "Ga", "Ga", "Ga", "Ga", "Ga", "Ga", "Ga", "Ga", "Ga", "Ga", "Ga", "Ga", "Ga", "Ga", "Ga", "Ga", "Ga", "Ga", "Ga", "Ga", "Ga", "Ga", "Ga", "Ga", "Ga", "Ga", "Ga", "Ga", "Ga", "Ga", "Ga", "Ga", "Ga", "Ga", "Ga", "Ga", "Ga", "Ga", "Ga", "Ga", "Ga", "Ga", "Ga", "Ga", "Ga", "Ga", "Ga", "Ga", "Ga", "Ga"], "cartesian_positions_angstrom": [[-0.904, 10.884, -15.211], [-1.512, 4.167, -14.046], [0.558, 3.12, -15.047], [-4.567, 10.198, -14.675], [-6.518, 5.376, -14.621], [0.857, 9.036, -13.995], [-3.245, 8.019, -14.43], [3.464, 8.584, -14.153], [-4.036, 4.178, -13.814], [-0.745, 6.617, -13.725], [1.79, 6.559, -13.518], [-4.669, 6.463, -12.858], [-0.622, 10.728, -12.614], [-0.167, 1.967, -12.773], [-2.52, 2.296, -11.844], [-2.37, 6.52, -11.79], [3.235, 6.44, -11.512], [-2.837, 10.75, -11.467], [-6.723, 6.56, -11.529], [2.24, 8.654, -10.061], [-2.174, 4.382, -9.995], [-6.507, 4.344, -9.891], [-6.439, 8.712, -9.893], [-2.197, 8.578, -9.905], [-0.037, 0.059, -8.382], [-0.022, 4.38, -8.424], [-4.299, 4.307, -8.416], [0.082, 8.615, -8.488], [-4.318, 8.592, -8.318], [0.014, 10.774, -6.93], [-4.326, 6.433, -6.852], [-4.325, 10.824, -6.893], [-0.004, 2.219, -6.889], [-0.0, 6.511, -6.891], [2.162, 6.486, -5.35], [-2.162, 2.162, -5.35], [-2.162, 6.486, -5.35], [-2.162, 10.809, -5.35], [-6.486, 6.486, -5.35], [2.162, 8.647, -3.822], [-2.162, 4.324, -3.822], [-2.162, 8.647, -3.822], [-6.486, 4.324, -3.822], [-6.486, 8.647, -3.822], [-4.324, 8.647, -2.293], [0.0, 0.0, -2.293], [0.0, 4.324, -2.293], [0.0, 8.647, -2.293], [-4.324, 4.324, -2.293], [-4.324, 10.809, -0.764], [0.0, 2.162, -0.764], [0.0, 6.486, -0.764], [0.0, 10.809, -0.764], [-4.324, 6.486, -0.764], [-2.162, 6.486, 0.764], [-2.162, 10.809, 0.764], [-6.486, 6.486, 0.764], [2.162, 6.486, 0.764], [-2.162, 2.162, 0.764], [-2.162, 8.647, 2.293], [-6.486, 4.324, 2.293], [-6.486, 8.647, 2.293], [2.162, 8.647, 2.293], [-2.162, 4.324, 2.293], [0.0, 4.324, 3.822], [0.0, 8.647, 3.822], [-4.324, 4.324, 3.822], [-4.324, 8.647, 3.822], [-8.647, 4.324, 3.822], [0.0, 6.486, 5.35], [0.0, 10.809, 5.35], [-4.324, 6.486, 5.35], [-4.324, 10.809, 5.35], [0.0, 2.162, 5.35], [-6.487, 6.476, 6.879], [2.159, 6.492, 6.879], [-2.163, 2.164, 6.868], [-2.157, 6.482, 6.87], [-2.162, 10.81, 6.876], [-2.168, 4.32, 8.395], [-2.094, 8.64, 8.402], [2.122, 4.323, 8.402], [-6.526, 4.314, 8.422], [2.164, 8.663, 8.413], [-4.298, 8.689, 9.808], [-4.346, 4.197, 9.894], [-0.043, 4.217, 9.973], [-0.028, 0.124, 9.982], [0.043, 8.71, 10.0], [-4.417, 10.805, 11.405], [-4.344, 6.493, 11.289], [-4.182, 2.187, 11.545], [0.084, 6.418, 11.492], [-0.134, 2.174, 11.635], [-2.153, 11.009, 12.901], [2.218, 5.31, 12.995], [-6.5, 7.032, 12.913], [-2.21, 6.705, 12.903], [-2.126, 8.867, 14.056], [-6.32, 4.568, 14.133], [0.054, 9.328, 15.205], [-2.268, 4.834, 14.476], [-4.032, 3.24, 15.252], [2.55, 6.137, 15.304], [-0.594, 3.244, 15.346], [-6.896, 6.684, 15.6], [-3.775, 9.407, 16.023], [-2.127, -0.082, 16.161], [-5.654, 4.557, 16.696], [-2.109, 7.211, 16.02], [-3.96, 12.256, 15.566], [0.077, 5.634, 16.209], [-0.041, 7.864, 17.614], [-2.704, 11.053, 17.66], [-0.768, 1.638, 17.327], [-3.237, 5.189, 17.22], [-5.976, 8.464, 17.185], [-0.26, 10.464, 17.693], [-7.416, 4.972, 18.443], [-1.205, 4.063, 18.129], [-3.718, 7.652, 18.208], [2.284, 6.692, 18.101], [-2.668, 2.105, 19.241], [-5.094, 5.569, 19.303], [0.953, 4.643, 19.187], [-1.723, 8.181, 19.584], [-4.422, 11.567, 19.573], [-2.975, 4.464, 20.234], [-5.539, 7.911, 20.23], [0.524, 7.014, 20.194], [-2.058, 10.533, 20.257], [-0.493, 1.104, 20.262], [1.548, 9.008, 21.256], [-5.389, 3.822, 21.38], [0.782, 2.94, 21.274], [-1.842, 6.307, 21.457], [-4.457, 9.786, 21.449], [-3.239, 2.743, 22.3], [-5.898, 6.081, 22.374], [0.39, 5.273, 22.196], [-2.374, 8.725, 22.387], [-4.928, 12.294, 22.308], [-1.0, 3.16, 23.298], [-3.662, 6.536, 23.311], [2.495, 5.914, 23.421], [-0.095, 9.208, 23.291], [-7.143, 3.888, 23.563], [-1.368, 5.674, 24.256], [-4.332, 8.725, 24.4], [2.05, 8.323, 24.381], [-4.913, 3.065, 24.323], [-7.709, 6.248, 24.41]]}, "structure_relaxed_in_r2scan": {"lattice_angstrom": [[4.324, 8.647, 0.0], [-8.647, 4.324, 0.0], [-6.706, -2.04, 40.213]], "species": ["Ga", "Ga", "Ga", "Ga", "Ga", "Ga", "Ga", "Ga", "Ga", "Ga", "Ga", "Ga", "Ga", "Ga", "Ga", "Ga", "Ga", "Ga", "Ga", "Te", "Te", "Te", "Te", "Te", "Zn", "Zn", "Zn", "Zn", "Zn", "Te", "Te", "Te", "Te", "Te", "Zn", "Zn", "Zn", "Zn", "Zn", "Te", "Te", "Te", "Te", "Te", "Zn", "Zn", "Zn", "Zn", "Zn", "Te", "Te", "Te", "Te", "Te", "Zn", "Zn", "Zn", "Zn", "Zn", "Te", "Te", "Te", "Te", "Te", "Zn", "Zn", "Zn", "Zn", "Zn", "Te", "Te", "Te", "Te", "Te", "Zn", "Zn", "Zn", "Zn", "Zn", "Te", "Te", "Te", "Te", "Te", "Zn", "Zn", "Zn", "Zn", "Zn", "Te", "Te", "Te", "Te", "Te", "Ga", "Ga", "Ga", "Ga", "Ga", "Ga", "Ga", "Ga", "Ga", "Ga", "Ga", "Ga", "Ga", "Ga", "Ga", "Ga", "Ga", "Ga", "Ga", "Ga", "Ga", "Ga", "Ga", "Ga", "Ga", "Ga", "Ga", "Ga", "Ga", "Ga", "Ga", "Ga", "Ga", "Ga", "Ga", "Ga", "Ga", "Ga", "Ga", "Ga", "Ga", "Ga", "Ga", "Ga", "Ga", "Ga", "Ga", "Ga", "Ga", "Ga", "Ga", "Ga", "Ga", "Ga", "Ga", "Ga", "Ga", "Ga"], "cartesian_positions_angstrom": [[-0.817, 10.794, -15.238], [-1.492, 4.174, -14.018], [0.534, 3.133, -15.046], [-4.58, 10.192, -14.676], [-6.499, 5.322, -14.719], [0.855, 9.014, -14.014], [-3.257, 7.983, -14.484], [3.455, 8.61, -14.209], [-4.019, 4.192, -13.886], [-0.763, 6.652, -13.723], [1.789, 6.568, -13.55], [-4.655, 6.478, -12.882], [-0.587, 10.753, -12.625], [-0.19, 1.966, -12.82], [-2.506, 2.323, -11.795], [-2.381, 6.537, -11.752], [3.21, 6.454, -11.505], [-2.834, 10.767, -11.495], [-6.745, 6.534, -11.538], [2.235, 8.659, -10.028], [-2.159, 4.39, -9.963], [-6.516, 4.346, -9.887], [-6.441, 8.695, -9.907], [-2.2, 8.587, -9.902], [-0.036, 0.06, -8.373], [-0.005, 4.375, -8.412], [-4.302, 4.306, -8.416], [0.078, 8.61, -8.477], [-4.321, 8.583, -8.325], [0.011, 10.776, -6.917], [-4.327, 6.434, -6.843], [-4.327, 10.816, -6.884], [-0.002, 2.214, -6.873], [0.0, 6.507, -6.878], [2.162, 6.486, -5.35], [-2.162, 2.162, -5.35], [-2.162, 6.486, -5.35], [-2.162, 10.809, -5.35], [-6.486, 6.486, -5.35], [2.162, 8.647, -3.822], [-2.162, 4.324, -3.822], [-2.162, 8.647, -3.822], [-6.486, 4.324, -3.822], [-6.486, 8.647, -3.822], [-4.324, 8.647, -2.293], [0.0, 0.0, -2.293], [0.0, 4.324, -2.293], [0.0, 8.647, -2.293], [-4.324, 4.324, -2.293], [-4.324, 10.809, -0.764], [0.0, 2.162, -0.764], [0.0, 6.486, -0.764], [0.0, 10.809, -0.764], [-4.324, 6.486, -0.764], [-2.162, 6.486, 0.764], [-2.162, 10.809, 0.764], [-6.486, 6.486, 0.764], [2.162, 6.486, 0.764], [-2.162, 2.162, 0.764], [-2.162, 8.647, 2.293], [-6.486, 4.324, 2.293], [-6.486, 8.647, 2.293], [2.162, 8.647, 2.293], [-2.162, 4.324, 2.293], [0.0, 4.324, 3.822], [0.0, 8.647, 3.822], [-4.324, 4.324, 3.822], [-4.324, 8.647, 3.822], [-8.647, 4.324, 3.822], [0.0, 6.486, 5.35], [0.0, 10.809, 5.35], [-4.324, 6.486, 5.35], [-4.324, 10.809, 5.35], [0.0, 2.162, 5.35], [-6.488, 6.48, 6.882], [2.157, 6.488, 6.887], [-2.164, 2.164, 6.873], [-2.159, 6.477, 6.875], [-2.162, 10.807, 6.88], [-2.173, 4.318, 8.396], [-2.107, 8.637, 8.398], [2.111, 4.32, 8.4], [-6.529, 4.315, 8.412], [2.153, 8.664, 8.407], [-4.306, 8.676, 9.813], [-4.352, 4.196, 9.896], [-0.052, 4.217, 9.985], [-0.031, 0.128, 9.967], [0.029, 8.711, 9.998], [-4.468, 10.798, 11.386], [-4.357, 6.492, 11.311], [-4.212, 2.182, 11.539], [0.064, 6.429, 11.496], [-0.146, 2.161, 11.622], [-2.211, 10.979, 12.849], [2.184, 5.296, 13.006], [-6.532, 7.015, 12.95], [-2.218, 6.711, 12.933], [-2.148, 8.891, 14.121], [-6.298, 4.526, 14.15], [0.056, 9.353, 15.194], [-2.274, 4.831, 14.509], [-4.053, 3.252, 15.248], [2.595, 6.142, 15.306], [-0.554, 3.258, 15.321], [-6.884, 6.662, 15.65], [-3.768, 9.389, 16.083], [-2.114, -0.079, 16.072], [-5.687, 4.536, 16.718], [-2.075, 7.21, 16.069], [-3.935, 12.224, 15.589], [0.124, 5.624, 16.272], [-0.013, 7.926, 17.598], [-2.714, 11.024, 17.699], [-0.774, 1.619, 17.307], [-3.243, 5.159, 17.229], [-6.009, 8.504, 17.172], [-0.246, 10.535, 17.658], [-7.436, 4.922, 18.452], [-1.181, 4.038, 18.105], [-3.748, 7.614, 18.166], [2.284, 6.76, 18.087], [-2.667, 2.072, 19.23], [-5.078, 5.543, 19.283], [0.938, 4.637, 19.228], [-1.748, 8.123, 19.531], [-4.422, 11.505, 19.603], [-2.933, 4.448, 20.208], [-5.555, 7.886, 20.226], [0.508, 7.009, 20.181], [-2.032, 10.484, 20.277], [-0.475, 1.1, 20.251], [1.548, 8.998, 21.241], [-5.396, 3.823, 21.354], [0.755, 2.922, 21.328], [-1.845, 6.297, 21.453], [-4.496, 9.748, 21.483], [-3.223, 2.727, 22.25], [-5.84, 6.107, 22.344], [0.395, 5.269, 22.193], [-2.339, 8.722, 22.358], [-4.882, 12.292, 22.254], [-1.042, 3.177, 23.354], [-3.617, 6.534, 23.313], [2.485, 5.953, 23.441], [-0.092, 9.25, 23.346], [-7.096, 3.891, 23.497], [-1.309, 5.68, 24.267], [-4.299, 8.759, 24.42], [2.1, 8.38, 24.331], [-4.863, 3.128, 24.339], [-7.675, 6.244, 24.381]]}}], "notes_on_the_results": {"notes": ["in cells 1, 2 and 3 the two interfaces together are rich in the semiconductor's anions, as the search could choose among a face's endings and add atoms; a real contact with fewer to draw on could have another barrier", "the search could add or remove atoms at the chemical potentials given, as if from a reservoir, and the interface energy includes what that gained; had the two crystals been their only source, with pure elements left over, the same cells would give 0.74 J/m², or less if those elements reacted in turn", "the calculated gap is 0.2 to 0.4 eV narrower than the measured one"]}, "run_times": ["structure search with the learned potential PET-MAD, 3 runs (59 to 152 atoms): 392 to 854 s each on 16 vCPUs (AMD EPYC, Intel Xeon).", "r²SCAN relaxation in our DFT code, 3 runs (59 to 152 atoms): 40 to 601 s each on 16 vCPUs (AMD EPYC, Intel Xeon).", "r²SCAN single point in our DFT code (59 atoms): 190 s on 16 vCPUs (Intel Xeon).", "r²SCAN single point in our DFT code (62 atoms): 76 s on 16 vCPUs (AMD EPYC).", "r²SCAN single point in our DFT code (152 atoms): 227 s on 60 vCPUs (AMD EPYC)."]}